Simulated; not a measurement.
{"formula": "Nb2Ni3Ir3", "space_group": "Pmmm", "property": "orbital make-up of the electronic states", "method": {"name": "r²SCAN, with Löwdin's projections of the states", "program": "our DFT code", "known_error": "In our tests on 61 crystals, our DFT code and VASP agreed within 0.05 eV on a centre and 1 point on a share nine times in ten, but another choice of orbitals often changes a share by 10 to 60% of itself, and typically moves a centre by 0.1 eV, or by 0.3 for an early metal's d and 0.7 for a metal's p."}, "notes": ["Our DFT code projects the states on free atoms' orbitals, made orthogonal by Löwdin's method, and our own script averages over energy, so counts and shares are approximate.", "A shell's centre is the mean energy of the middle 80% of its filled states, over all its element's atoms, and its marks are the means around their 10% and 90% points. Its count includes its share of the bonds, so a formally empty shell has one too.", "Energies are from the Fermi level, and states are counted down to −12 eV, or −17 for Nb 4d. A shell may have gaps between its marks, so its centre is a mean and needn't be a level. Weight in a distant band can pull a mark far out, and the centre too.", "Densities of states are of both spins, and are converged to about 5%, except beside narrow peaks and in dips. Those at the Fermi level are averaged over about 0.1 eV, so beside a steep edge they take in its tail.", "The rest of the states lies in shells that aren't named, such as most elements' outer s, or in no orbital, as between the atoms. Most metals' empty p shells aren't projected on, so their neighbours' counts and shares take in part of that weight.", "These states are calculated without spin–orbit coupling, which would split Ir 5d."], "structure": {"cell": {"a": 3.717, "b": 3.822, "c": 7.638}, "sites": [["Nb", "2q", 0, 0, 0.2452], ["Ni", "1b", 0.5, 0, 0], ["Ni", "1e", 0, 0.5, 0], ["Ni", "1g", 0, 0.5, 0.5], ["Ir", "1d", 0.5, 0, 0.5], ["Ir", "2t", 0.5, 0.5, 0.2415]], "relaxed_in": "r²SCAN", "starting_structure": "a calculated one from the Alexandria database"}, "values": {"filled_shells": {"Nb 4d": {"electrons_per_atom": 4.2, "centre_eV": -3.84, "lower_mark_eV": -6.2, "upper_mark_eV": -1.3}, "Ni 3d": {"electrons_per_atom": 8.8, "centre_eV": -2.25, "lower_mark_eV": -4.2, "upper_mark_eV": -0.9}, "Ir 5d": {"electrons_per_atom": 8.0, "centre_eV": -3.65, "lower_mark_eV": -5.8, "upper_mark_eV": -1.1}}, "states_at_the_fermi_level_per_eV_per_atom": 0.41, "mean_states_per_eV_per_atom_in_ranges_from_the_fermi_level": {"−1.5 to 0 eV": 0.94, "−0.3 to 0 eV": 0.5, "0 to 0.3 eV": 0.4, "0 to 1.5 eV": 0.82}, "shares_at_the_fermi_level_percent": {"Ir 5d": 42, "Ni 3d": 41, "Nb 4d": 11, "the rest": 6}, "states_at_the_fermi_level_per_eV_per_atom_of_its_element": {"Nb 4d": 0.19, "Ni 3d": 0.45, "Ir 5d": 0.46}}, "ground_state": {"method": "r²SCAN", "program": "our DFT code", "energy_above_hull_meV_per_atom": 46, "magnetic_order": "none"}, "notes_on_the_results": {"notes": ["Within 1.5 eV of the Fermi level the density of states, per eV and atom and averaged over about 0.1 eV, is highest (1.82) at the lower end of that range. Within 1.5 eV of the Fermi level it is lowest (0.40) at +0.15 eV."]}, "run_times": {"this_property": ["Our DFT code, r²SCAN single point with density of states (8 atoms, 450 k-points, 2,754-point k-mesh for the density of states): 28 s on 16 vCPUs (AMD EPYC)."]}}